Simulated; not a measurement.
{"formula": "Ba2Cm(BO3)2Cl", "space_group": "P2_1/m", "property": "refractive index and optical absorption", "method": {"name": "r²SCAN by independent particles, moved to HSE06's gap, without excitons, local fields, phonons or spin–orbit coupling", "program": "dft", "known_error": "We have no test on magnets, and in our tests on 54 other crystals with direct gaps over 1.2 eV, it missed the refractive index measured below the gap by 3% on average."}, "notes": ["In a magnet one shift for all transitions is crude, and those within an ion's own shell, which colour many such crystals, are missing. If p, d or f levels of Cm form a band edge, spin–orbit coupling mixes them, which can brighten a weak or forbidden transition, though not one that parity forbids, and can shrink the spread between polarisations. r²SCAN misplaces the f levels of Cm, so the transitions from or to them are unreliable.", "Spin–orbit coupling, which is left out, narrows the band gap by an estimated 0.44 eV, and may move the onsets by as much.", "The onsets share the error of HSE06's gap. We have no test on such magnets, and in our tests on four magnetic dioxides of actinides HSE06 missed the measured gap by 0.3 eV on average.", "The remaining notes are on the crystal's structure and ground state.", "Nearly all the compounds of Cm from which the hull is built are copies of like elements' compounds, so a missing competing phase is likelier than usual.", "The gap in r²SCAN is typically 20 to 30% too narrow, by our tests.", "With spin–orbit coupling a gap in r²SCAN is usually too narrow, so it needn't be nearer the real one than the gap without.", "r²SCAN can choose the wrong magnetic order, or give one to a crystal that really has none."], "structure": {"cell": {"a": 6.533, "b": 5.361, "c": 11.484, "beta": 95.65}, "sites": [["Ba", "2e", 0.0958, 0.25, 0.2118], ["Ba", "2e", 0.3396, 0.25, 0.5718], ["Cm", "2e", 0.3455, 0.25, 0.9093], ["B", "2e", 0.6263, 0.25, 0.2814], ["B", "2e", 0.7898, 0.25, 0.9215], ["O", "2e", 0.4741, 0.25, 0.3556], ["O", "2e", 0.9876, 0.25, 0.8968], ["O", "4f", 0.2868, 0.5304, 0.7538], ["O", "4f", 0.3199, 0.5305, 0.0694], ["Cl", "2e", 0.8484, 0.25, 0.5829]], "relaxed_in": "r²SCAN", "starting_structure": "a guess, made by putting other elements into another crystal's structure, with its cell estimated from like compounds, by learned potentials and a fit to DFT's volumes"}, "values": {"refractive_index_at_long_wavelengths": 1.76, "electronic_permittivity": 3.08, "refractive_index_at_589_nm": 1.78, "refractive_index_at_589_nm_by_polarisation": {"at 37° from c": 1.74, "along b": 1.79, "at 32° from a": 1.8}, "birefringence_at_long_wavelengths": 0.062, "birefringence_at_589_nm": 0.065, "abbe_number": 54, "onset_of_direct_absorption_at_1_per_μm_eV": 5.76, "onset_above_band_gap_eV": 0.63, "onset_of_direct_absorption_at_10_per_μm_eV": 6.84, "direct_absorption_at_589_nm_per_μm": 0, "efficiency_of_an_ideal_solar_cell_0.5_μm_thick_by_direct_absorption_percent": 0.0}, "ground_state": {"method": "r²SCAN", "program": "dft", "energy_above_hull_meV_per_atom": 0, "magnetic_order": "antiferromagnetic"}, "notes_on_the_results": {"notes": ["Every transition is moved up by 1.41 eV, which makes the least direct gap 5.13 eV, as in HSE06. That is also its band gap.", "The transition across r²SCAN's least direct gap, at Γ, is weak: its Kane energy 2|p|²/m is 0.05 eV, as a mean over polarisations. The first transition at that point whose mean Kane energy is 1 eV or more lies 2.98 eV higher.", "Direct absorption that is under 1 per μm, but can still matter in a thick piece, begins at the least direct gap of 5.13 eV.", "Some polarisation reaches 1 per μm at 5.72 eV, and at 5.85 eV all of them do, a spread of 0.13 eV. The first polarisation lies along b and the last perpendicular to the bc plane, 90° apart.", "Up to 12 eV, the mean ε₂, smoothed by 0.1 eV, has a peak of 4.3 at 10.6 eV."]}, "run_times": {"this_property": ["HSE06 single point with band energies (24 atoms, 18 k-points, bands at 7 k-points, spin-polarised): 7.4 min on 16 vCPUs (Intel Xeon).", "r²SCAN single point with independent-particle optics, 2 runs (24 atoms, 108 k-points, spin-polarised): 70 s (1 k-point for the optics, 89 empty bands) and 25 min (125 empty bands, k·p interpolation between the k-points) on 16 vCPUs (AMD EPYC).", "Together these used 8.8 vCPU-hours."]}}